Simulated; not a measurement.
{"formula": "W4Ir5Ga", "space_group": "P4/mmm", "property": "Bader charges", "method": {"name": "r²SCAN, with Bader's analysis of the density", "program": "our DFT code", "known_error": "In our tests on over 100 crystals, our DFT code's and VASP's mean charges of an element differed by 0.01 e in the median, and by about 0.3 e at most, in perchlorates, where our DFT code's match a calculation with all the electrons."}, "notes": ["Sites are numbered by element in the order of the structure's list, and are given only where an element's atoms differ by 0.05 e or more.", "A Bader charge is not an oxidation state: in a salt it's usually smaller, and in an alloy it also counts how the atoms share the space.", "Our own script averages the atoms' charges, and gives any maximum of the density on a bond between two like atoms of a non-metal or metalloid to those atoms.", "Electrons between the atoms, as in an electride, count as an atom's unless the density has a maximum there.", "The values leave out spin–orbit coupling."], "structure": {"cell": {"a": 2.782, "c": 18.961}, "sites": [["W", "2g", 0, 0, 0.1026], ["W", "2g", 0, 0, 0.3074], ["Ir", "1c", 0.5, 0.5, 0], ["Ir", "2h", 0.5, 0.5, 0.2049], ["Ir", "2h", 0.5, 0.5, 0.4067], ["Ga", "1b", 0, 0, 0.5]], "relaxed_in": "r²SCAN", "starting_structure": "a calculated one from the Alexandria database"}, "values": {"mean_charges_e": {"W": 0.94, "Ir": -0.9, "Ga": 0.74}, "charges_of_unlike_sites_e": {"W1": 0.92, "W2": 0.97}, "mean_basin_volumes_Å3": {"W": 13.1, "Ir": 16.9, "Ga": 10.2}}, "ground_state": {"method": "r²SCAN", "program": "our DFT code", "energy_above_hull_meV_per_atom": 13, "magnetic_order": "none"}, "run_times": {"this_property": ["Our DFT code, r²SCAN single point with Bader charges (10 atoms, 676 k-points): 36 s on 4 vCPUs (AMD EPYC)."]}}